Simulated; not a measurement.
{"guest": "Ti", "face": "Pd(111)", "about": "Ti in place of Pd, from the face inwards. That bears on whether it gathers at the face of a growing film of Pd, or is buried in it.", "method": "Plane-wave PAW DFT in VASP 6.6.1, with its usual datasets at 450 eV. rev-vdW-DF2 made the structures, from the proposals of the learned potential PET-MAD. RPBE, BEEF-vdW and r²SCAN+rVV10 are single points on those, with all lengths scaled to each one's own lattice. The face is an ideal one, in a small cell with no other defect, and energies are electronic unless they say otherwise. The slab is Pd54, 11.3 Å thick with its lowest 18 atoms held, in a cell of 0.60 nm² by 24.8 Å. Its k-mesh is 3×3 for structures and 4×4 shifted for energies, which are extrapolated from a Gaussian smearing of 0.2 eV, and have a dipole correction. The slab's runs have no spin, and each state was tested for a magnet from one start in rev-vdW-DF2. Against rev-vdW-DF2's, lengths are +1.8% in RPBE, +1.8% in BEEF-vdW, -0.3% in r²SCAN+rVV10. The guest is counted from solid Ti, and the atom that it replaces from solid Pd.", "search": "One Pd atom was replaced in each of 3 of its planes. At each site, PET-MAD relaxed 32 starts up to 1.5 Å off the site, and DFT the lowest one or two that stayed within 2.4 Å of it and left the other atoms on theirs. Any structure in which whole planes of the film had slid was set aside, even if lower, since these values are for the unfaulted film. The guest may be lower between the atoms, on top of the face, or where a neighbour has filled the site, none of which is sought here, and nor is any barrier.", "known_errors": ["Our check against measurements, mostly quoted ones, had only lone atoms in pure metals, with no halogen and only two on a lattice site. It added the interstitials' zero-point energies. For the deepest H's energy against the enthalpy of solution in the bulk, in 14 cases (H), rev-vdW-DF2 was off by a mean 0.11 eV (24% of their mean size), and by 21% in the changes between them, which met our mark. The first figure is 42% in RPBE, 52% in BEEF-vdW and 23% in r²SCAN+rVV10. For the face's state against the deepest, beside the enthalpy of segregation, in 15 cases (C, S, Si and H), rev-vdW-DF2 was off by a mean 0.29 eV (23% of their mean size), and by 56% in the changes between them, which missed our mark. The first figure is 25% in RPBE, 25% in BEEF-vdW and 30% in r²SCAN+rVV10. Those on a lattice site were off by 0.70 eV (50%) and 0.75 eV (79%), against measurements that we had marked beforehand as weak.", "In random samples, the differences between a case's states and tops moved by a mean 0.01 eV (1% of their mean size) and at most 0.10 eV, in 174 cases, with two more k-points each way in rev-vdW-DF2. Lone atoms' formation energies then moved by a mean 0.01 eV (1% of their mean size) and at most 0.14 eV, in 171 cases. The Bader charges' grid wasn't tested.", "Our DFT code, a second code with its own datasets, differed on the energies between states and tops by a mean 0.02 eV (1% of their mean size) and at most 0.14 eV, in 122 cases, and in r²SCAN+rVV10 by a mean 0.02 eV (1% of their mean size) and at most 0.15 eV, in 122 cases. It didn't repeat the formation energies.", "On lattice sites, a larger slab moved those differences in rev-vdW-DF2 by a mean 0.11 eV (13% of their mean size) and at most 0.53 eV, in 18 cases, and the formation energies by a mean 0.09 eV (5% of their mean size) and at most 0.59 eV, in 20 cases.", "Between the atoms, a larger slab moved those differences in rev-vdW-DF2 by a mean 0.08 eV (4% of their mean size) and at most 0.37 eV, in 9 cases, and the formation energies by a mean 0.05 eV (4% of their mean size) and at most 0.20 eV, in 9 cases.", "With three times the starts, on the same potential, 1 of 119 states and 1 of 15 tops were new or over 0.05 eV lower."], "sites": [{"site_under_the_outermost_atoms_Å": 0.0, "the_guest_lies": "in the site", "formation_energy_eV": {"rev-vdW-DF2": -2.79, "RPBE": -2.6, "BEEF-vdW": -2.58, "r²SCAN+rVV10": -2.9, "range": "0.32 eV, 12% of their mean size", "signs": "agree"}, "energy_over_that_at_4.5_Å_eV": {"rev-vdW-DF2": 0.58, "RPBE": 0.63, "BEEF-vdW": 0.58, "r²SCAN+rVV10": 0.61, "range": "0.05 eV, 8% of their mean size", "signs": "agree"}, "in_rev-vdW-DF2": {"move_off_the_site_Å": 0.24, "height_over_the_clean_face's_outermost_atoms_Å": -0.24, "nearest_neighbours_Å": {"Pd": [2.55, 2.55, 2.55, 2.73, 2.73, 2.73, 2.73, 2.73, 2.73]}, "bader_charge_e": 1.43, "largest_move_of_a_film_atom_Å": 0.06, "it_and_its_neighbours_Å": "Ti 0.00 0.00 -0.24; Pd 1.37 0.80 -2.23; Pd 0.00 -1.59 -2.23; Pd -1.38 0.79 -2.23; Pd 2.71 0.00 0.02; Pd 1.36 -2.35 0.02; Pd 1.35 2.35 0.02; Pd -1.36 -2.35 0.02; Pd -1.36 2.35 0.02; Pd -2.72 0.00 0.02"}}, {"site_under_the_outermost_atoms_Å": 2.3, "the_guest_lies": "in the site", "formation_energy_eV": {"rev-vdW-DF2": -3.62, "RPBE": -3.46, "BEEF-vdW": -3.37, "r²SCAN+rVV10": -3.77, "range": "0.40 eV, 11% of their mean size", "signs": "agree"}, "energy_over_that_at_4.5_Å_eV": {"rev-vdW-DF2": -0.24, "RPBE": -0.23, "BEEF-vdW": -0.22, "r²SCAN+rVV10": -0.25, "range": "0.03 eV, 13% of their mean size", "signs": "agree"}, "in_rev-vdW-DF2": {"move_off_the_site_Å": 0.09, "height_over_the_clean_face's_outermost_atoms_Å": -2.18, "nearest_neighbours_Å": {"Pd": [2.67, 2.67, 2.67, 2.73, 2.73, 2.73, 2.73, 2.73, 2.73, 2.78, 2.79, 2.79]}, "bader_charge_e": 1.5, "largest_move_of_a_film_atom_Å": 0.04, "it_and_its_neighbours_Å": "Ti 0.00 0.00 -2.18; Pd -1.36 -0.79 -0.02; Pd 1.36 -0.79 -0.02; Pd 0.00 1.57 -0.02; Pd -1.36 -2.36 -2.26; Pd 1.36 -2.36 -2.26; Pd -2.72 0.00 -2.26; Pd -1.36 2.36 -2.26; Pd 2.72 0.00 -2.26; Pd 1.36 2.36 -2.26; Pd 1.36 0.79 -4.48; Pd 0.00 -1.57 -4.48; Pd -1.36 0.79 -4.48"}}, {"site_under_the_outermost_atoms_Å": 4.5, "the_guest_lies": "in the site", "formation_energy_eV": {"rev-vdW-DF2": -3.38, "RPBE": -3.23, "BEEF-vdW": -3.16, "r²SCAN+rVV10": -3.51, "range": "0.35 eV, 11% of their mean size", "signs": "agree"}, "in_rev-vdW-DF2": {"move_off_the_site_Å": 0.03, "height_over_the_clean_face's_outermost_atoms_Å": -4.48, "nearest_neighbours_Å": {"Pd": [2.69, 2.69, 2.69, 2.73, 2.73, 2.73, 2.73, 2.73, 2.73, 2.74, 2.74, 2.75]}, "bader_charge_e": 1.49, "largest_move_of_a_film_atom_Å": 0.04, "it_and_its_neighbours_Å": "Ti 0.00 0.00 -4.48; Pd 1.37 -0.79 -2.30; Pd -1.37 -0.79 -2.30; Pd 0.00 1.58 -2.30; Pd -1.37 2.36 -4.51; Pd 1.37 2.36 -4.51; Pd 2.73 0.00 -4.51; Pd -2.73 0.00 -4.51; Pd 1.36 -2.37 -4.51; Pd -1.36 -2.37 -4.51; Pd 1.36 0.79 -6.73; Pd -1.36 0.79 -6.73; Pd 0.00 -1.57 -6.73"}}], "run_times": ["rev-vdW-DF2 single points on a crystal at several volumes in VASP, 2 runs (1 to 2 atoms): 374 to 539 s each on 16 vCPUs (AMD EPYC).", "RPBE single points on a crystal at several volumes in VASP, 2 runs (1 to 2 atoms): 25 to 63 s each on 16 vCPUs (AMD EPYC).", "BEEF-vdW single points on a crystal at several volumes in VASP, 2 runs (1 to 2 atoms): 225 to 542 s each on 16 vCPUs (AMD EPYC, Intel Xeon).", "r²SCAN+rVV10 single points on a crystal at several volumes in VASP, 2 runs (1 to 2 atoms): 84 to 160 s each on 16 vCPUs (AMD EPYC).", "a search with the learned potential PET-MAD, 4 runs (54 atoms): 36 to 44 s each on 16 vCPUs (AMD EPYC).", "rev-vdW-DF2 relaxation of a slab in VASP, with the learned potential PET-MAD choosing the steps, 5 runs (54 atoms): 429 to 929 s each on 16 vCPUs (AMD EPYC, Intel Xeon).", "rev-vdW-DF2 single point on a slab in VASP, with Bader's charges by critic2, 4 runs (54 atoms): 641 to 1,784 s each on 16 vCPUs (AMD EPYC).", "RPBE, BEEF-vdW and r²SCAN+rVV10 single points on a slab in VASP, 4 runs (54 atoms): 1,892 to 3,679 s each on 16 vCPUs (AMD EPYC).", "rev-vdW-DF2 test for spin in VASP, 4 runs (54 atoms): 1,410 to 2,481 s each on 16 vCPUs (AMD EPYC, Intel Xeon)."]}